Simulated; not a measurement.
{"formula": "Mn2PdS4", "space_group": "Fd-3m", "property": "plasma frequency and Fermi velocity", "method": {"name": "r²SCAN", "program": "The DFT code and BoltzTraP2 26.3.1", "known_error": "In our tests on 28 metals, its plasma frequencies missed the measured ones by 13% in the median and were mostly too high, most of all in the magnets Fe and FeSn, at 1.7 and 2.6 times the measured."}, "notes": ["BoltzTraP2 interpolated the bands from 45 irreducible k-points. The sums over the Fermi surface are at 300 K, without spin–orbit coupling. The plasma frequency is Drude's, unscreened. All electrons are taken to have one mean free path λ, which isn't calculated. Correlations that make electrons heavier are left out.", "These are the figures of the magnetic order that is given, and can change much with that order.", "The remaining notes are on the crystal's structure and ground state.", "Without a U, r²SCAN can turn an insulating sulfide or selenide with moments into a metal, as r²SCAN did GaV₄S₈ in our tests, though most such metals had no gap in HSE06 either.", "r²SCAN can give a metal moments that are too large, or that the real one lacks, and can choose the wrong order."], "structure": {"origin_choice": 2, "cell": {"a": 9.98}, "sites": [["Mn", "16c", 0, 0, 0], ["Pd", "8b", 0.375, 0.375, 0.375], ["S", "32e", 0.2397, 0.2397, 0.2397]], "relaxed_in": "r²SCAN", "starting_structure": "a calculated one, made by putting other elements into a structure from the Materials Project or the Crystallography Open Database and relaxing it with the learned potential PET-OMat"}, "values": {"plasma_frequency_eV": 2.64, "rms_fermi_velocity_1e5_m_per_s": 3.87, "resistivity_times_mean_free_path_1e-16_ohm_m2": 28.8, "spin_polarisation_of_current_percent": 84}, "ground_state": {"method": "r²SCAN", "program": "dft", "energy_above_hull_meV_per_atom": 48, "magnetic_order": "ferrimagnetic"}, "notes_on_the_results": {"notes": ["The mean plasma frequency is 2.53 eV for the majority spin and 0.74 eV for the minority spin, which add in squares. In these sums the two spins have 0.28 and 0.04 states per eV and atom, with root-mean-square velocities of 3.96 and 3.11 × 10⁵ m/s. With one relaxation time, the current's spin polarisation is 84%, in favour of the majority spin."]}, "run_times": {"this_property": ["r²SCAN single point with band energies, 3 runs (14 atoms, 7×7×7 k-mesh, spin-polarised): from 12 s (bands at 20 k-points) to 54 s (bands at 320 k-points) on 16 vCPUs (AMD EPYC), summing to 78 s.", "BoltzTraP2, band interpolation and Boltzmann transport, 2 runs (14 atoms, 14 bands): 4 s (45 irreducible k-points) and 6 s (20 irreducible k-points) on 4 vCPUs (Intel Xeon).", "Together these used 21 vCPU-minutes."]}}